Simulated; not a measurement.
{"formula": "CaLaAgTeSe2", "space_group": "Cmcm", "property": "band gap", "method": {"name": "HSE06, without phonons or spin–orbit coupling, but for the values that name the coupling", "program": "dft", "known_error": "In our tests on 80 compounds of Cu or Ag, HSE06 missed the measured gap by 0.35 eV on average, and was usually too narrow."}, "notes": ["The change that spin–orbit coupling makes to the gap is from HSE06 made self-consistent with it.", "Coordinates of k are in the reciprocal axes of the conventional cell."], "values": {"band_gap_eV": 1.79, "gap_type": "direct", "valence_top_at": "zone-boundary point k = (0, 1, 0)", "conduction_bottom_at": "zone-boundary point k = (0, 1, 0)", "least_direct_gap_eV": 1.79, "band_gap_with_spin_orbit_eV": 1.69, "least_direct_gap_with_spin_orbit_eV": 1.69}, "structure": {"cell": {"a": 4.207, "b": 14.008, "c": 11.598}, "sites": [["Ag", "4c", 0, 0.4822, 0.25], ["Ca", "4c", 0, 0.783, 0.25], ["La", "4a", 0, 0, 0], ["Te", "4c", 0, 0.1115, 0.25], ["Se", "8f", 0, 0.3603, 0.0781]], "relaxed_in": "r²SCAN+rVV10", "starting_structure": "a calculated one from the Open Quantum Materials Database"}, "ground_state": {"method": "r²SCAN+rVV10", "program": "dft", "energy_above_hull_meV_per_atom": 122, "band_gap_eV": 1.45, "band_gap_with_spin_orbit_eV": 1.37, "magnetic_order": "none"}, "run_times": {"this_property": ["HSE06 single point with band energies, 2 runs (12 atoms): 13 s (12 k-points, bands at 2 k-points) and 44 s (81 k-points, bands at 5 k-points) on 16 vCPUs (AMD EPYC).", "HSE06+SOC single point with band energies (12 atoms, 12 k-points, bands at 2 k-points): 55 s on 32 vCPUs (AMD EPYC).", "Together these used 45 vCPU-minutes."]}}